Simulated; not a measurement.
{"formula": "ScNiRhIr", "space_group": "Pmmm", "property": "orbital make-up of the electronic states", "method": {"name": "r²SCAN, with Löwdin's projections of the states", "program": "our DFT code", "known_error": "In our tests on 61 crystals, our DFT code and VASP agreed within 0.05 eV on a centre and 1 point on a share nine times in ten, but another choice of orbitals often changes a share by 10 to 60% of itself, and typically moves a centre by 0.1 eV, or by 0.3 for an early metal's d and 0.7 for a metal's p."}, "notes": ["Our DFT code projects the states on free atoms' orbitals, made orthogonal by Löwdin's method, and our own script averages over energy, so counts and shares are approximate.", "A shell's centre is the mean energy of the middle 80% of its filled states, over all its element's atoms, and its marks are the means around their 10% and 90% points. Its count includes its share of the bonds, so a formally empty shell has one too.", "Energies are from the Fermi level, and states are counted down to −12 eV, or −17 for Sc 3d. A shell may have gaps between its marks, so its centre is a mean and needn't be a level. Weight in a distant band can pull a mark far out, and the centre too.", "Densities of states are of both spins, and are converged to about 5%, except beside narrow peaks and in dips. Those at the Fermi level are averaged over about 0.1 eV, so beside a steep edge they take in its tail.", "The rest of the states lies in shells that aren't named, such as most elements' outer s, or in no orbital, as between the atoms. Most metals' empty p shells aren't projected on, so their neighbours' counts and shares take in part of that weight.", "The d shell of Sc is wide enough to take in part of the neighbours' states, so its weight in the filled states and at the Fermi level can be too high.", "These states are calculated without spin–orbit coupling, which would split Ir 5d."], "values": {"filled_shells": {"Sc 3d": {"electrons_per_atom": 1.9, "centre_eV": -2.71, "lower_mark_eV": -4.9, "upper_mark_eV": -0.6}, "Ni 3d": {"electrons_per_atom": 8.8, "centre_eV": -1.79, "lower_mark_eV": -3.6, "upper_mark_eV": -0.7}, "Rh 4d": {"electrons_per_atom": 8.3, "centre_eV": -2.69, "lower_mark_eV": -4.6, "upper_mark_eV": -0.8}, "Ir 5d": {"electrons_per_atom": 8.0, "centre_eV": -2.79, "lower_mark_eV": -4.6, "upper_mark_eV": -0.7}}, "states_at_the_fermi_level_per_eV_per_atom": 0.91, "mean_states_per_eV_per_atom_in_ranges_from_the_fermi_level": {"−1.5 to 0 eV": 1.47, "−0.3 to 0 eV": 0.89, "0 to 0.3 eV": 1.0, "0 to 1.5 eV": 0.48}, "shares_at_the_fermi_level_percent": {"Rh 4d": 25, "Ir 5d": 25, "Ni 3d": 22, "Sc 3d": 11, "the rest": 17}, "states_at_the_fermi_level_per_eV_per_atom_of_its_element": {"Sc 3d": 0.41, "Ni 3d": 0.81, "Rh 4d": 0.91, "Ir 5d": 0.9}}, "structure": {"cell": {"a": 3.716, "b": 3.875, "c": 3.921}, "sites": [["Sc", "1a", 0, 0, 0], ["Ni", "1g", 0, 0.5, 0.5], ["Rh", "1f", 0.5, 0.5, 0], ["Ir", "1d", 0.5, 0, 0.5]], "relaxed_in": "r²SCAN", "starting_structure": "a calculated one from the Alexandria database"}, "ground_state": {"method": "r²SCAN", "program": "our DFT code", "energy_above_hull_meV_per_atom": 61, "magnetic_order": "none"}, "notes_on_the_results": {"notes": ["Within 1.5 eV of the Fermi level the density of states, per eV and atom and averaged over about 0.1 eV, is highest (2.41) at −1.10 eV. It stays above half of that from −2.78 to −0.73 eV, which reaches beyond those 1.5 eV. Within 1.5 eV of the Fermi level it is lowest (0.081) at the upper end of that range."]}, "run_times": {"this_property": ["Our DFT code, r²SCAN single point with density of states (4 atoms, 810 k-points, 5,202-point k-mesh for the density of states): 47 s on 4 vCPUs (AMD EPYC)."]}}